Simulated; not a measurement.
{"material": "Pnma YF₃(010) on Pnma GeSe(001)", "family": "junctions of semiconductors and insulators", "design": {"substrate": "GeSe", "film": "YF3", "fit": 1}, "method": "One abrupt interface between two stoichiometric slabs in vacuum, at 0 K, with the film strained to the substrate. Indices are on the axes of each space group's standard setting. Each crystal was relaxed beforehand in r²SCAN+rVV10 in VASP. The learned potential PET-MAD ranked its faces and endings, and with D3 chose the arrangement, and but for magnetic metals and some other magnets set the film's thinning and inner displacements and each slab's far face, which DFT holds as they are. r²SCAN+rVV10 in our DFT code (PAW, 480 eV, dipole correction) relaxed up to 6 Å on each side of the interface, and the same atoms of each slab alone, for up to three pairs of endings. The values are those of the pair with the highest work of separation less the cost of its two cuts, which is the potential's less what the bare slabs gain in DFT. Band edges are those of the unstrained bulk crystals in HSE06, plus any spin–orbit shift from r²SCAN in VASP, lined up by the atoms' potentials in each slab's middle, and followed to the interface along any field there.", "check_against_measurements": {"summary": "The valence offsets were compared with published measurements on 103 pairs, whatever face was measured, and the conduction offsets on 40, many of them derived from measured gaps. They were 0.91 and 0.93 eV off (root mean square). Half of the valence offsets were within 0.38 eV, but 19 missed by over 1 eV, and the worst by 3.9 eV. Sorted afterwards, those with a face that is said to be made neutral by a partly filled plane, or with a warning of a field, did no better than predicting no change, and those with a gap of over 6 eV were about 1.2 eV off. The work and the dipole are unchecked. About a fifth of the library was added after this comparison: most of its magnets, ordered alloys and semimetals, every crystal of over 24 atoms, and those with Pr, Nd or a noble gas.", "properties": {"valence offset": {"bar": "missed, with a mean error in a change of 0.92 eV, against a bar of 0.35 and 1.76 for predicting no change", "least_change_taken_as_resolved": "0.95 eV"}, "conduction offset": {"bar": "missed, with a mean error in a change of 0.70 eV, against a bar of 0.35 and 1.42 for predicting no change", "least_change_taken_as_resolved": "0.95 eV"}}}, "warnings": ["Nothing tests how far the two crystals would react in time, or whether this interface could be grown. Other faces, endings or oxygen contents can give very different values."], "caution": "Some of these results are doubtful; see the notes after them.", "substrate": {"formula": "GeSe", "space_group": "Pnma", "lattice_lengths_A": [10.904, 3.785, 4.571], "face": "(001)", "cells_in_the_ending": 1, "outer_planes_before_relaxing": "Ge, Se₂ at 1.8 Å, Ge at 2.3 Å", "on_the_relaxed_bare_face": "each element's outermost atom lies at a depth of 0.0 Å for Ge and 1.3 Å for Se", "hse06_gap_eV": 1.33, "r2scan_rvv10_gap_without_spin_orbit_coupling_eV": 1.04, "spin_orbit_coupling_included": true, "bare_ionisation_energy_eV": 4.86, "bare_electron_affinity_eV": 3.53}, "film": {"formula": "YF3", "space_group": "Pnma", "lattice_lengths_A": [6.37, 6.835, 4.34], "face": "(010)", "cells_in_the_ending": 1, "outer_planes_before_relaxing": "F₂, Y₂F₂ at 1.3 Å, F₂ at 2.6 Å", "on_the_relaxed_bare_face": "each element's outermost atom lies at a depth of 0.0 Å for F and 1.3 Å for Y", "note": "The lattice lengths are the unstrained crystal's, and the bare levels the strained film's.", "hse06_gap_eV": 10.31, "r2scan_rvv10_gap_without_spin_orbit_coupling_eV": 8.72, "spin_orbit_coupling_included": true, "bare_ionisation_energy_eV": 10.84, "bare_electron_affinity_eV": 0.52}, "fit": "3 cells of YF₃(010) on 2 of GeSe(001), with [101] along [010], in 82.6 Å² and 224 atoms; the film is strained by +2.1% and −2.5% in the plane and +0.6% along its normal", "values": {"valence_offset_eV": -5.61, "conduction_offset_eV": 3.37, "work_of_separation_J_per_m2": 0.24, "shortest_distance_across_A": 2.79, "interface_dipole_eV": 0.36, "alignment": "straddling (type I), with the lower conduction edge in GeSe and the higher valence edge in GeSe"}, "standard_errors": {}, "definitions": {"valence_offset_eV": "The film's valence edge less the substrate's.", "conduction_offset_eV": "The film's conduction edge less the substrate's.", "work_of_separation_J_per_m2": "The energy to part the interface into two relaxed slabs, with the film still strained.", "shortest_distance_across_A": "The shortest distance between an atom of the substrate and one of the film.", "interface_dipole_eV": "How far joining raises the film's levels against the substrate's, from where a common vacuum level puts them."}, "search": ["the learned potential PET-MAD, with D3's dispersion, relaxed 32 placings, and has a work of separation of 0.26 J/m² for this one", "GeSe ends, before relaxing and in one cell of its face, in Ge, Se₂ at 1.8 Å, Ge at 2.3 Å", "YF₃ ends, before relaxing and in one cell of its face, in F₂, Y₂F₂ at 1.3 Å, F₂ at 2.6 Å"], "other_endings": [], "bonding": "shortest distance across 2.79 Å (F–Ge, the film's atom first); contacts within 1.17 times their covalent radii and 0.7 Å of both atoms' shortest: Y–Ge 2.4 per nm² at 3.17 Å", "structure": {"cell_A": [[7.571, 0.0, 0.0], [0.0, 10.904, 0.0], [0.0, 0.0, 60.48]], "symbols": "Ge Se Se Ge Ge Se Se Ge Ge Se Se Ge Ge Se Se Ge Ge Se Se Ge Ge Se Se Ge Ge Se Se Ge Ge Se Se Ge Ge Se Se Ge Ge Se Se Ge Ge Se Se Ge Ge Se Se Ge Ge Se Se Ge Ge Se Se Ge Ge Se Se Ge Ge Se Se Ge Ge Se Se Ge Ge Se Se Ge Ge Se Se Ge Ge Se Se Ge F F Y Y F F F F F F Y Y F F F F F F Y Y F F F F F F Y Y F F F F F F Y Y F F F F F F Y Y F F F F F F Y Y F F F F F F Y Y F F F F F F Y Y F F F F F F Y Y F F F F F F Y Y F F F F F F Y Y F F F F F F Y Y F F F F F F Y Y F F F F F F Y Y F F F F F F Y Y F F F F F F Y Y F F F F F F Y Y F F F F", "substrate_atoms": 80, "positions_from_the_learned_potential_A": [[2.84, 0.51, 7.88], [0.95, 1.53, 9.24], [2.84, 9.2, 9.16], [0.94, 4.1, 9.7], [0.94, 9.58, 10.84], [2.84, 3.81, 11.37], [0.95, 7.09, 11.45], [2.84, 1.29, 12.02], [2.84, 6.82, 13.15], [0.95, 1.61, 13.71], [2.84, 9.29, 13.81], [0.95, 4.11, 14.29], [0.95, 9.56, 15.52], [2.84, 3.84, 16.0], [0.95, 7.06, 16.1], [2.84, 1.34, 16.58], [2.84, 6.8, 17.8], [0.95, 1.61, 18.28], [2.84, 9.29, 18.39], [0.95, 4.11, 18.86], [0.95, 9.56, 20.09], [2.84, 3.84, 20.57], [0.95, 7.06, 20.67], [2.84, 1.34, 21.15], [2.84, 6.8, 22.37], [0.95, 1.61, 22.85], [2.84, 9.29, 22.96], [0.95, 4.11, 23.44], [0.95, 9.56, 24.66], [2.84, 3.84, 25.14], [0.95, 7.07, 25.23], [2.85, 1.35, 25.8], [2.85, 6.75, 26.9], [0.96, 1.6, 27.51], [2.84, 9.27, 27.59], [0.96, 4.09, 28.1], [0.92, 9.53, 29.25], [2.85, 3.79, 29.83], [0.92, 6.97, 29.53], [2.8, 6.07, 30.95], [6.62, 0.51, 7.88], [4.73, 1.53, 9.24], [6.62, 9.2, 9.16], [4.73, 4.1, 9.7], [4.73, 9.58, 10.84], [6.62, 3.81, 11.37], [4.73, 7.09, 11.45], [6.62, 1.29, 12.02], [6.63, 6.82, 13.15], [4.73, 1.61, 13.71], [6.62, 9.29, 13.81], [4.73, 4.11, 14.29], [4.73, 9.56, 15.52], [6.62, 3.84, 16.0], [4.73, 7.06, 16.1], [6.62, 1.34, 16.58], [6.62, 6.8, 17.8], [4.73, 1.61, 18.28], [6.62, 9.29, 18.39], [4.73, 4.11, 18.86], [4.73, 9.56, 20.09], [6.62, 3.84, 20.57], [4.73, 7.06, 20.67], [6.62, 1.34, 21.15], [6.62, 6.8, 22.37], [4.73, 1.61, 22.85], [6.62, 9.29, 22.96], [4.73, 4.11, 23.44], [4.73, 9.56, 24.66], [6.62, 3.84, 25.14], [4.73, 7.07, 25.2], [6.62, 1.36, 25.82], [6.61, 6.76, 26.9], [4.72, 1.63, 27.52], [6.61, 9.28, 27.56], [4.72, 4.14, 28.09], [4.74, 9.54, 29.27], [6.61, 3.72, 29.75], [4.76, 6.98, 29.69], [6.69, 5.93, 30.95], [4.39, 9.07, 52.6], [2.43, 6.49, 52.59], [6.2, 8.83, 51.33], [2.77, 8.3, 51.32], [2.38, 10.54, 51.36], [0.55, 7.7, 51.4], [2.46, 6.5, 49.99], [4.42, 9.16, 49.99], [4.0, 0.7, 49.17], [2.08, 8.9, 49.16], [0.25, 9.31, 47.86], [3.75, 9.73, 47.86], [4.16, 7.47, 47.85], [5.88, 10.45, 47.85], [2.08, 8.88, 46.57], [3.97, 0.71, 46.57], [4.39, 9.2, 45.71], [2.49, 6.46, 45.7], [6.21, 8.75, 44.42], [2.71, 8.34, 44.42], [2.3, 10.61, 44.42], [0.59, 7.63, 44.42], [2.49, 6.46, 43.13], [4.39, 9.2, 43.13], [3.97, 0.71, 42.27], [2.07, 8.88, 42.27], [0.25, 9.32, 40.98], [3.75, 9.73, 40.98], [4.16, 7.47, 40.98], [5.88, 10.45, 40.98], [2.08, 8.88, 39.69], [3.97, 0.71, 39.69], [4.39, 9.2, 38.83], [2.49, 6.46, 38.83], [6.21, 8.76, 37.55], [2.71, 8.34, 37.55], [2.31, 10.6, 37.53], [0.58, 7.63, 37.54], [2.46, 6.47, 36.22], [4.39, 9.16, 36.22], [3.98, 0.67, 35.39], [2.07, 8.9, 35.38], [0.28, 9.27, 34.1], [3.72, 9.76, 34.08], [4.12, 7.5, 33.97], [5.93, 10.41, 34.02], [2.08, 9.02, 32.77], [4.06, 0.64, 32.78], [6.92, 5.44, 52.6], [4.95, 2.86, 52.59], [1.15, 5.2, 51.33], [5.29, 4.67, 51.32], [4.9, 6.91, 51.36], [3.07, 4.06, 51.4], [4.99, 2.86, 49.99], [6.94, 5.53, 49.99], [6.53, 7.97, 49.17], [4.6, 5.26, 49.16], [2.77, 5.68, 47.86], [6.27, 6.1, 47.86], [6.69, 3.84, 47.85], [0.83, 6.81, 47.85], [4.6, 5.25, 46.57], [6.5, 7.98, 46.57], [6.91, 5.56, 45.71], [5.02, 2.82, 45.7], [1.17, 5.12, 44.42], [5.24, 4.71, 44.42], [4.83, 6.97, 44.42], [3.11, 3.99, 44.42], [5.02, 2.82, 43.13], [6.91, 5.56, 43.13], [6.5, 7.98, 42.27], [4.6, 5.25, 42.27], [2.77, 5.68, 40.98], [6.27, 6.1, 40.98], [6.68, 3.83, 40.98], [0.83, 6.81, 40.98], [4.6, 5.25, 39.69], [6.5, 7.98, 39.69], [6.91, 5.56, 38.83], [5.02, 2.82, 38.83], [1.16, 5.13, 37.55], [5.24, 4.71, 37.54], [4.83, 6.97, 37.54], [3.1, 4.0, 37.54], [4.98, 2.83, 36.22], [6.92, 5.55, 36.23], [6.53, 7.95, 35.39], [4.58, 5.28, 35.4], [2.78, 5.6, 34.09], [6.24, 6.13, 34.09], [6.63, 3.87, 34.06], [0.86, 6.77, 33.98], [4.63, 5.21, 32.84], [6.55, 8.07, 32.81], [1.87, 1.8, 52.6], [7.47, 10.13, 52.59], [3.68, 1.56, 51.33], [0.25, 1.04, 51.32], [7.42, 3.28, 51.36], [5.6, 0.43, 51.4], [7.51, 10.13, 49.99], [1.89, 1.89, 49.99], [1.48, 4.34, 49.17], [7.12, 1.63, 49.16], [5.3, 2.04, 47.86], [1.23, 2.46, 47.86], [1.64, 0.2, 47.85], [3.36, 3.18, 47.85], [7.12, 1.61, 46.57], [1.45, 4.35, 46.57], [1.87, 1.93, 45.71], [7.54, 10.09, 45.7], [3.69, 1.49, 44.42], [0.19, 1.07, 44.42], [7.35, 3.34, 44.42], [5.63, 0.36, 44.42], [7.54, 10.09, 43.13], [1.87, 1.93, 43.13], [1.45, 4.35, 42.27], [7.12, 1.61, 42.27], [5.3, 2.05, 40.98], [1.23, 2.46, 40.98], [1.64, 0.2, 40.98], [3.36, 3.18, 40.98], [7.12, 1.61, 39.69], [1.45, 4.35, 39.69], [1.87, 1.93, 38.83], [7.54, 10.09, 38.83], [3.69, 1.49, 37.54], [0.18, 1.07, 37.55], [7.34, 3.34, 37.53], [5.62, 0.35, 37.53], [7.54, 10.09, 36.24], [1.85, 1.9, 36.23], [1.47, 4.31, 35.4], [7.08, 1.62, 35.41], [5.3, 1.96, 34.07], [1.15, 2.49, 34.1], [1.58, 0.26, 34.02], [3.36, 3.08, 33.98], [7.11, 1.72, 32.79], [1.46, 4.28, 32.81]], "relaxed_positions_A": [[2.84, 0.51, 7.88], [0.95, 1.53, 9.24], [2.84, 9.2, 9.16], [0.94, 4.1, 9.7], [0.94, 9.58, 10.84], [2.84, 3.81, 11.37], [0.95, 7.09, 11.45], [2.84, 1.29, 12.02], [2.84, 6.82, 13.15], [0.95, 1.61, 13.71], [2.84, 9.29, 13.81], [0.95, 4.11, 14.29], [0.95, 9.56, 15.52], [2.84, 3.84, 16.0], [0.95, 7.06, 16.1], [2.84, 1.34, 16.58], [2.84, 6.8, 17.8], [0.95, 1.61, 18.28], [2.84, 9.29, 18.39], [0.95, 4.11, 18.86], [0.95, 9.56, 20.09], [2.84, 3.84, 20.57], [0.95, 7.06, 20.67], [2.84, 1.34, 21.15], [2.84, 6.8, 22.37], [0.95, 1.61, 22.85], [2.84, 9.29, 22.96], [0.95, 4.11, 23.44], [0.95, 9.56, 24.66], [2.84, 3.84, 25.14], [0.95, 7.07, 25.25], [2.85, 1.36, 25.81], [2.85, 6.75, 26.93], [0.96, 1.62, 27.53], [2.85, 9.29, 27.59], [0.97, 4.11, 28.08], [0.93, 9.54, 29.26], [2.86, 3.8, 29.82], [0.93, 6.97, 29.49], [2.79, 6.09, 30.93], [6.62, 0.51, 7.88], [4.73, 1.53, 9.24], [6.62, 9.2, 9.16], [4.73, 4.1, 9.7], [4.73, 9.58, 10.84], [6.62, 3.81, 11.37], [4.73, 7.09, 11.45], [6.62, 1.29, 12.02], [6.63, 6.82, 13.15], [4.73, 1.61, 13.71], [6.62, 9.29, 13.81], [4.73, 4.11, 14.29], [4.73, 9.56, 15.52], [6.62, 3.84, 16.0], [4.73, 7.06, 16.1], [6.62, 1.34, 16.58], [6.62, 6.8, 17.8], [4.73, 1.61, 18.28], [6.62, 9.29, 18.39], [4.73, 4.11, 18.86], [4.73, 9.56, 20.09], [6.62, 3.84, 20.57], [4.73, 7.06, 20.67], [6.62, 1.34, 21.15], [6.62, 6.8, 22.37], [4.73, 1.61, 22.85], [6.62, 9.29, 22.96], [4.73, 4.11, 23.44], [4.73, 9.56, 24.66], [6.62, 3.84, 25.14], [4.73, 7.07, 25.23], [6.62, 1.36, 25.83], [6.62, 6.75, 26.92], [4.72, 1.65, 27.53], [6.62, 9.31, 27.54], [4.72, 4.15, 28.08], [4.76, 9.55, 29.27], [6.63, 3.71, 29.75], [4.78, 6.96, 29.65], [6.71, 5.92, 30.94], [4.39, 9.07, 52.56], [2.42, 6.49, 52.55], [6.2, 8.83, 51.29], [2.77, 8.3, 51.28], [2.37, 10.54, 51.33], [0.55, 7.69, 51.36], [2.46, 6.49, 49.96], [4.41, 9.16, 49.96], [4.0, 0.7, 49.13], [2.07, 8.89, 49.13], [0.25, 9.31, 47.82], [3.75, 9.73, 47.83], [4.16, 7.47, 47.82], [5.88, 10.44, 47.81], [2.07, 8.88, 46.53], [3.97, 0.71, 46.53], [4.39, 9.19, 45.67], [2.49, 6.45, 45.66], [6.21, 8.75, 44.38], [2.71, 8.34, 44.38], [2.3, 10.6, 44.38], [0.58, 7.62, 44.38], [2.49, 6.45, 43.09], [4.39, 9.19, 43.09], [3.97, 0.71, 42.23], [2.07, 8.88, 42.23], [0.25, 9.31, 40.94], [3.75, 9.73, 40.94], [4.16, 7.46, 40.94], [5.88, 10.44, 40.94], [2.07, 8.88, 39.65], [3.97, 0.71, 39.66], [4.39, 9.19, 38.79], [2.49, 6.45, 38.79], [6.21, 8.76, 37.51], [2.72, 8.33, 37.51], [2.31, 10.59, 37.51], [0.59, 7.64, 37.52], [2.46, 6.47, 36.19], [4.4, 9.16, 36.19], [3.98, 0.66, 35.37], [2.07, 8.91, 35.37], [0.28, 9.26, 34.07], [3.72, 9.75, 34.05], [4.11, 7.48, 33.96], [5.92, 10.4, 34.02], [2.08, 9.01, 32.76], [4.05, 0.63, 32.78], [6.91, 5.43, 52.56], [4.95, 2.85, 52.55], [1.15, 5.19, 51.29], [5.29, 4.66, 51.28], [4.9, 6.91, 51.33], [3.07, 4.06, 51.36], [4.99, 2.86, 49.96], [6.94, 5.52, 49.96], [6.52, 7.97, 49.13], [4.6, 5.26, 49.13], [2.77, 5.67, 47.82], [6.27, 6.09, 47.83], [6.68, 3.83, 47.82], [0.83, 6.81, 47.81], [4.6, 5.24, 46.53], [6.49, 7.98, 46.53], [6.91, 5.56, 45.67], [5.01, 2.82, 45.66], [1.17, 5.11, 44.38], [5.24, 4.7, 44.38], [4.82, 6.97, 44.38], [3.11, 3.99, 44.38], [5.01, 2.82, 43.09], [6.91, 5.56, 43.09], [6.49, 7.98, 42.23], [4.6, 5.24, 42.23], [2.77, 5.68, 40.94], [6.27, 6.09, 40.94], [6.68, 3.83, 40.94], [0.83, 6.81, 40.94], [4.6, 5.24, 39.65], [6.49, 7.98, 39.66], [6.91, 5.56, 38.79], [5.01, 2.82, 38.79], [1.16, 5.13, 37.51], [5.24, 4.7, 37.5], [4.83, 6.96, 37.52], [3.1, 4.0, 37.52], [4.97, 2.83, 36.19], [6.92, 5.55, 36.2], [6.53, 7.95, 35.38], [4.57, 5.28, 35.39], [2.77, 5.58, 34.06], [6.23, 6.13, 34.06], [6.62, 3.87, 34.07], [0.86, 6.77, 33.98], [4.62, 5.19, 32.84], [6.52, 8.06, 32.82], [1.87, 1.8, 52.56], [7.47, 10.12, 52.55], [3.68, 1.56, 51.29], [0.24, 1.03, 51.28], [7.42, 3.27, 51.33], [5.6, 0.42, 51.36], [7.51, 10.13, 49.96], [1.89, 1.89, 49.96], [1.48, 4.33, 49.13], [7.12, 1.62, 49.13], [5.29, 2.04, 47.82], [1.22, 2.46, 47.83], [1.64, 0.2, 47.82], [3.36, 3.17, 47.81], [7.12, 1.61, 46.53], [1.45, 4.34, 46.53], [1.87, 1.92, 45.67], [7.54, 10.09, 45.66], [3.69, 1.48, 44.38], [0.19, 1.07, 44.38], [7.35, 3.33, 44.38], [5.63, 0.35, 44.38], [7.54, 10.09, 43.09], [1.87, 1.92, 43.09], [1.45, 4.34, 42.23], [7.12, 1.61, 42.23], [5.3, 2.04, 40.94], [1.22, 2.46, 40.94], [1.64, 0.2, 40.94], [3.36, 3.17, 40.94], [7.12, 1.61, 39.65], [1.45, 4.34, 39.66], [1.87, 1.92, 38.79], [7.54, 10.09, 38.79], [3.68, 1.49, 37.51], [0.19, 1.07, 37.51], [7.35, 3.33, 37.51], [5.62, 0.35, 37.51], [7.53, 10.09, 36.21], [1.85, 1.9, 36.21], [1.47, 4.3, 35.39], [7.07, 1.62, 35.4], [5.29, 1.96, 34.05], [1.13, 2.49, 34.08], [1.56, 0.26, 34.01], [3.34, 3.07, 33.97], [7.09, 1.71, 32.79], [1.43, 4.28, 32.82]], "largest_force_eV_per_A": 0.069}, "notes_on_the_results": {"warnings": ["The calculated cell of GeSe differs in shape from its measured one by over 5%, so the fit and the strains may not be the real crystal's."]}, "run_times": ["structure search with the learned potential PET-MAD and D3 (224 atoms): 724 s on 16 vCPUs (AMD EPYC).", "r²SCAN+rVV10 potentials and edges of a bulk crystal in our DFT code, 2 runs (8 to 16 atoms): 5 to 7 s each on 16 vCPUs (AMD EPYC).", "HSE06 band edges of a bulk crystal in our DFT code, 2 runs (8 to 16 atoms): 9 to 10 s each on 16 vCPUs (AMD EPYC, Intel Xeon).", "r²SCAN+rVV10 relaxation of a slab in our DFT code, 3 runs (80 to 224 atoms): 78 to 763 s each on 16 vCPUs (AMD EPYC).", "r²SCAN+rVV10 single point of a slab in our DFT code, 3 runs (80 to 224 atoms): 79 to 317 s each on 16 vCPUs (AMD EPYC)."]}